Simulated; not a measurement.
{"formula": "MgTaNi2", "space_group": "P4/mmm", "property": "relaxed structure and formation energy", "method": {"name": "r²SCAN", "program": "dft", "known_error": "On alloys and other crystals with few anions or none in our tests, it missed measured formation enthalpies by 0.05 eV per atom and volumes by 1.5% on average. Its competing phases and elements may have used any of our builds. Put on one zero, their energies agreed within 0.13 meV per atom in nine of ten, but about one magnetic run in fifty ended in another state."}, "notes": ["The values with spin–orbit coupling rest on a further run, with no atom moved. All the others leave it out.", "The hull is built from a list of measured and predicted phases of these elements, in the same method. Most of those were relaxed by a learned potential and then loosely by DFT, which in a few left the potential's cell as it was.", "In our tests the cohesive energies of 22 transition metals missed by 0.4 eV per atom on average, and a compound carries its elements' errors in proportion.", "The states at the Fermi level are averaged over about 0.1 eV.", "The formation energy is relative to hcp Mg, bcc Ta and ferromagnetic fcc Ni.", "Our list of phases has no other structure of this formula, so none was compared."], "values": {"formation_energy_eV_per_atom": -0.138, "energy_above_hull_meV_per_atom": 105, "cohesive_energy_eV_per_atom": 4.88, "band_gap_eV": 0.0, "states_at_fermi_level_per_eV_per_atom": 0.65, "unenhanced_sommerfeld_coefficient_mJ_per_K2_per_mol_of_atoms": 1.54, "density_g_per_cm3": 9.64, "volume_Å3_per_atom": 13.89, "magnetic_order": "none", "formation_energy_with_spin_orbit_eV_per_atom": -0.139, "band_gap_with_spin_orbit_eV": 0.0, "states_at_fermi_level_with_spin_orbit_per_eV_per_atom": 0.67, "dimensions_of_bonding": 3, "is_polar": false, "nearest_neighbours_Å": {"Ta–Ni": 2.64, "Mg–Ni": 2.65}, "neighbours": {"Ta": "8 Ni at 2.64 Å and 4 Ta at 2.83 Å [cuboctahedron]", "Ni": "4 Ta at 2.64 Å, 4 Mg at 2.65 Å and 4 Ni at 2.83 Å [cuboctahedron]", "Mg": "8 Ni at 2.65 Å and 4 Mg at 2.83 Å [cuboctahedron]"}, "shortest_distances_of_other_pairs_Å": {"Ta–Mg": 3.47}, "lowest_mixture_of_other_formulas": [{"formula": "TaNi3", "space_group": "I4/mmm", "share_of_atoms": 0.6, "formation_energy_eV_per_atom": -0.341, "structure_is_from": "the Materials Project"}, {"formula": "Mg", "share_of_atoms": 0.25}, {"formula": "Ta2Ni", "space_group": "I4/mcm", "share_of_atoms": 0.15, "formation_energy_eV_per_atom": -0.253, "structure_is_from": "the Materials Project"}], "energy_above_that_mixture_meV_per_atom": 105}, "structure": {"cell": {"a": 2.828, "c": 6.95}, "sites": [["Ta", "1a", 0, 0, 0], ["Ni", "2h", 0.5, 0.5, 0.2491], ["Mg", "1b", 0, 0, 0.5]], "relaxed_in": "r²SCAN", "before_relaxation": {"source": "a guess, made by putting other elements into a known structure and scaling its cell", "space_group": "P4/mmm", "cell": {"a": 2.831, "c": 6.983}, "sites": [["Ta", "1a", 0, 0, 0], ["Ni", "2h", 0.5, 0.5, 0.2919], ["Mg", "1b", 0, 0, 0.5]]}}, "notes_on_the_results": {"notes": ["DFT reaches this structure both by itself and after a learned potential has taken the relaxation's first steps. No distortion of lower symmetry was looked for, except any that an order of spins or orbitals brings, so the crystal may be unstable against one.", "No lower state came from starting with parallel or opposed spins. The first, coarse run had moments, which died in the relaxation."]}, "run_times": {"relaxation_and_ground_state": ["The learned potential PET-OMat, first guess at the structure, which DFT may not use (4 atoms): 7 s on 4 vCPUs (AMD EPYC).", "r²SCAN single point, 18 runs: from 6 s (4 atoms, 588 k-points, light settings) to 16 s (8 atoms, 324 k-points, spin-polarised, light settings) on 4 vCPUs (AMD EPYC), summing to 3.2 min.", "r²SCAN relaxation, 3 runs (4 atoms, 6 steps): from 12 s (256 k-points) to 23 s (648 k-points, spin-polarised) on 4 vCPUs (AMD EPYC), summing to 57 s.", "r²SCAN relaxation (4 atoms, 3,888 k-points, 6 steps): 14 s on 16 vCPUs (AMD EPYC).", "r²SCAN single point with band energies (4 atoms, 768 k-points, bands at 355 k-points): 10 s on 4 vCPUs (AMD EPYC).", "r²SCAN single point with density of states (4 atoms, 3,600 k-points): 23 s on 4 vCPUs (AMD EPYC).", "r²SCAN+SOC single point with density of states (4 atoms, 3,600 k-points): 20 s on 16 vCPUs (AMD EPYC).", "Together these used 29 vCPU-minutes."]}}